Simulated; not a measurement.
{"series": "Core levels after adsorption of compounds of Hf on amorphous SiO₂ with 4.1 Si–CH₃ per nm²", "what_changes": "the ligands", "about": "These values are gathered from the members' own records, and the series may have further members that aren't given here. A pair of members is compared in the methods that have both. The methods disagree on it if two put it in opposite orders, each by more than any stated margin, and it's otherwise too close to tell if one is within that margin. Signs are counted likewise. A percentage is null where the mean size is within the margin. Agreement between methods doesn't show that they're right.", "quantities": [{"quantity": "Hf 4f7/2 binding energy from the clean face's vacuum level, in eV", "methods_and_checks": ["Plane-wave PAW DFT in VASP 6.6.1, as the difference of total energies with and without a core hole, corrected on a surface for the hole's periodic images. Each functional takes the same structure, which r²SCAN+rVV10 in our DFT code relaxed, mostly from a learned potential's proposal. Each element's binding energies are tied to one measured line, so the functionals' agreement on their size shows little, and it's their changes between members that test them. The runs have a frozen core, and on our test molecules r²SCAN's 2p shifts of Al, Si, P and S were on average 6 to 7% larger than all-electron PySCF's, by up to 0.6 eV, and some metals' were off by as large a share or more. A small shift whose initial- and final-state parts nearly cancel can be off by a larger one. A member with unlike atoms of an element gives the sort that its note names. Unless the quantity names an element, that atom can be of another element from one member to the next, as the one that binds comes first. Outside metals each face has its own zero, its vacuum level, so a change of binding energy between faces includes that of their potentials, and spectra wouldn't show it as it stands. Members can differ in their site and coverage, and their own records have the known errors."], "members": [{"member": "HfF4", "note": "4f7/2 of Hf in HfF4, bonded to 4 F, and to 2 O of the surface; its sort is unchecked against measurements", "r²SCAN": 22.37, "HSE06": 22.42, "PBEsol": 21.94}, {"member": "HfCl4", "note": "4f7/2 of Hf in HfCl4, bonded to 4 Cl, and to 2 O of the surface; its sort is unchecked against measurements", "r²SCAN": 22.21, "HSE06": 22.22, "PBEsol": 21.77}, {"member": "HfBr4", "note": "4f7/2 of Hf in HfBr4, bonded to 4 Br, and to 2 O of the surface; its sort is unchecked against measurements", "r²SCAN": 22.06, "HSE06": 22.07, "PBEsol": 21.62}, {"member": "HfI4", "note": "4f7/2 of Hf in HfI4, bonded to 4 I, and to 2 O of the surface; its sort is unchecked against measurements", "r²SCAN": 21.79, "HSE06": 21.86, "PBEsol": 21.4}, {"member": "Hf(OMe)4", "note": "4f7/2 of Hf in Hf(OMe)4, bonded to 4 O, and to O of the surface; its sort is unchecked against measurements", "r²SCAN": 21.47, "HSE06": 21.5, "PBEsol": 21.07}, {"member": "Hf(OEt)4", "note": "4f7/2 of Hf in Hf(OEt)4, bonded to 4 O, and to O of the surface; its sort is unchecked against measurements", "r²SCAN": 20.62, "HSE06": 20.64, "PBEsol": 20.28}, {"member": "Hf(MeCp)2Me(OMe)", "note": "4f7/2 of Hf in Hf(MeCp)2Me(OMe) (which has no bond to the surface), bonded to O and 11 C; its sort is unchecked against measurements", "r²SCAN": 20.08, "HSE06": 19.95, "PBEsol": 19.81}, {"member": "HfCp(NMe2)3", "note": "4f7/2 of Hf in HfCp(NMe2)3 (which has no bond to the surface), bonded to 3 N and 5 C; its sort is unchecked against measurements", "r²SCAN": 19.81, "HSE06": 19.77, "PBEsol": 19.5}, {"member": "Hf(NEtMe)4", "note": "4f7/2 of Hf in Hf(NEtMe)4 (which has no bond to the surface), bonded to 4 N; its sort is unchecked against measurements", "r²SCAN": 19.5, "HSE06": 19.49, "PBEsol": 19.19}], "agreement": {"margin": 0.1, "all methods": {"on_each_member's_sign": {"agree": 9, "disagree": 0}, "on_each_pair's_order": {"agree": 36, "disagree": 0}}, "HSE06 against r²SCAN": {"on_each_member's_sign": {"agree": 9, "disagree": 0}, "on_each_pair's_order": {"agree": 36, "disagree": 0}, "mean_difference": 0.00111, "mean_absolute_difference_as_percent_of_the_mean_size": 0.2, "mean_absolute_difference_in_changes_between_members_as_percent_of_their_mean_size": 4.9}, "PBEsol against r²SCAN": {"on_each_member's_sign": {"agree": 9, "disagree": 0}, "on_each_pair's_order": {"agree": 36, "disagree": 0}, "mean_difference": -0.37, "mean_absolute_difference_as_percent_of_the_mean_size": 1.8, "mean_absolute_difference_in_changes_between_members_as_percent_of_their_mean_size": 5.8}}}, {"quantity": "shift of the named atom's line from the free molecule's, in eV", "methods_and_checks": ["Plane-wave PAW DFT in VASP 6.6.1, as the difference of total energies with and without a core hole, corrected on a surface for the hole's periodic images. Each functional takes the same structure, which r²SCAN+rVV10 in our DFT code relaxed, mostly from a learned potential's proposal. Each element's binding energies are tied to one measured line, so the functionals' agreement on their size shows little, and it's their changes between members that test them. The runs have a frozen core, and on our test molecules r²SCAN's 2p shifts of Al, Si, P and S were on average 6 to 7% larger than all-electron PySCF's, by up to 0.6 eV, and some metals' were off by as large a share or more. A small shift whose initial- and final-state parts nearly cancel can be off by a larger one. A member with unlike atoms of an element gives the sort that its note names. Unless the quantity names an element, that atom can be of another element from one member to the next, as the one that binds comes first. Outside metals each face has its own zero, its vacuum level, so a change of binding energy between faces includes that of their potentials, and spectra wouldn't show it as it stands. Members can differ in their site and coverage, and their own records have the known errors."], "members": [{"member": "HfF4", "note": "4f7/2 of Hf in HfF4, bonded to 4 F, and to 2 O of the surface; counted from free HfF4's Hf bonded to 4 F; its sort is unchecked against measurements", "r²SCAN": -2.84, "HSE06": -2.86, "PBEsol": -2.91}, {"member": "HfCl4", "note": "4f7/2 of Hf in HfCl4, bonded to 4 Cl, and to 2 O of the surface; counted from free HfCl4's Hf bonded to 4 Cl; its sort is unchecked against measurements", "r²SCAN": -2.06, "HSE06": -2.05, "PBEsol": -2.12}, {"member": "HfBr4", "note": "4f7/2 of Hf in HfBr4, bonded to 4 Br, and to 2 O of the surface; counted from free HfBr4's Hf bonded to 4 Br; its sort is unchecked against measurements", "r²SCAN": -1.82, "HSE06": -1.81, "PBEsol": -1.88}, {"member": "HfI4", "note": "4f7/2 of Hf in HfI4, bonded to 4 I, and to 2 O of the surface; counted from free HfI4's Hf bonded to 4 I; its sort is unchecked against measurements", "r²SCAN": -1.5, "HSE06": -1.48, "PBEsol": -1.56}, {"member": "Hf(OMe)4", "note": "4f7/2 of Hf in Hf(OMe)4, bonded to 4 O, and to O of the surface; counted from free Hf(OMe)4's Hf bonded to 4 O; its sort is unchecked against measurements", "r²SCAN": -0.06, "HSE06": -0.05, "PBEsol": -0.13}, {"member": "Hf(OEt)4", "note": "4f7/2 of Hf in Hf(OEt)4, bonded to 4 O, and to O of the surface; counted from free Hf(OEt)4's Hf bonded to 4 O; its sort is unchecked against measurements", "r²SCAN": -0.73, "HSE06": -0.73, "PBEsol": -0.75}, {"member": "Hf(MeCp)2Me(OMe)", "note": "4f7/2 of Hf in Hf(MeCp)2Me(OMe) (which has no bond to the surface), bonded to O and 11 C; counted from free Hf(MeCp)2Me(OMe)'s Hf bonded to O and 11 C; its sort is unchecked against measurements", "r²SCAN": -0.75, "HSE06": -0.74, "PBEsol": -0.8}, {"member": "HfCp(NMe2)3", "note": "4f7/2 of Hf in HfCp(NMe2)3 (which has no bond to the surface), bonded to 3 N and 5 C; counted from free HfCp(NMe2)3's Hf bonded to 3 N and 5 C; its sort is unchecked against measurements", "r²SCAN": -0.63, "HSE06": -0.62, "PBEsol": -0.67}, {"member": "Hf(NEtMe)4", "note": "4f7/2 of Hf in Hf(NEtMe)4 (which has no bond to the surface), bonded to 4 N; counted from free Hf(NEtMe)4's Hf bonded to 4 N; its sort is unchecked against measurements", "r²SCAN": -0.64, "HSE06": -0.64, "PBEsol": -0.67}], "agreement": {"margin": 0.1, "all methods": {"on_each_member's_sign": {"agree": 8, "disagree": 0, "too_close_to_tell": 1}, "on_each_pair's_order": {"agree": 31, "disagree": 0, "too_close_to_tell": 5}}, "HSE06 against r²SCAN": {"on_each_member's_sign": {"agree": 8, "disagree": 0, "too_close_to_tell": 1}, "on_each_pair's_order": {"agree": 31, "disagree": 0, "too_close_to_tell": 5}, "mean_difference": 0.00556, "mean_absolute_difference_as_percent_of_the_mean_size": 0.8, "mean_absolute_difference_in_changes_between_members_as_percent_of_their_mean_size": 1.1}, "PBEsol against r²SCAN": {"on_each_member's_sign": {"agree": 8, "disagree": 0, "too_close_to_tell": 1}, "on_each_pair's_order": {"agree": 32, "disagree": 0, "too_close_to_tell": 4}, "mean_difference": -0.0511, "mean_absolute_difference_as_percent_of_the_mean_size": 4.2, "mean_absolute_difference_in_changes_between_members_as_percent_of_their_mean_size": 2.0}}}, {"quantity": "shift from the substrate's own line, of a surface atom that the species has changed, in eV", "methods_and_checks": ["Plane-wave PAW DFT in VASP 6.6.1, as the difference of total energies with and without a core hole, corrected on a surface for the hole's periodic images. Each functional takes the same structure, which r²SCAN+rVV10 in our DFT code relaxed, mostly from a learned potential's proposal. Each element's binding energies are tied to one measured line, so the functionals' agreement on their size shows little, and it's their changes between members that test them. The runs have a frozen core, and on our test molecules r²SCAN's 2p shifts of Al, Si, P and S were on average 6 to 7% larger than all-electron PySCF's, by up to 0.6 eV, and some metals' were off by as large a share or more. A small shift whose initial- and final-state parts nearly cancel can be off by a larger one. A member with unlike atoms of an element gives the sort that its note names. Unless the quantity names an element, that atom can be of another element from one member to the next, as the one that binds comes first. Outside metals each face has its own zero, its vacuum level, so a change of binding energy between faces includes that of their potentials, and spectra wouldn't show it as it stands. Members can differ in their site and coverage, and their own records have the known errors."], "members": [{"member": "HfF4", "note": "1s of surface O bonded to 2 Si, and to Hf of the species; its sort is unchecked against measurements", "r²SCAN": 0.29, "HSE06": 0.33, "PBEsol": 0.28}, {"member": "HfCl4", "note": "1s of surface O bonded to 2 Si, and to Hf of the species; its sort is unchecked against measurements", "r²SCAN": 0.49, "HSE06": 0.54, "PBEsol": 0.48}, {"member": "HfBr4", "note": "1s of surface O bonded to 2 Si, and to Hf of the species; its sort is unchecked against measurements", "r²SCAN": 0.47, "HSE06": 0.52, "PBEsol": 0.45}, {"member": "HfI4", "note": "1s of surface O bonded to 2 Si, and to Hf of the species; its sort is unchecked against measurements", "r²SCAN": 0.45, "HSE06": 0.5, "PBEsol": 0.43}, {"member": "Hf(OMe)4", "note": "2p3/2 of surface Si bonded to 4 O, and to O of the species; its sort is unchecked against measurements", "r²SCAN": 0.29, "HSE06": 0.33, "PBEsol": 0.25}, {"member": "Hf(OEt)4", "note": "1s of surface O bonded to 2 Si, and to Hf of the species; its sort is unchecked against measurements", "r²SCAN": 0.01, "HSE06": 0.04, "PBEsol": 0.01}], "agreement": {"margin": 0.1, "all methods": {"on_each_member's_sign": {"agree": 5, "disagree": 0, "too_close_to_tell": 1}, "on_each_pair's_order": {"agree": 11, "disagree": 0, "too_close_to_tell": 4}}, "HSE06 against r²SCAN": {"on_each_member's_sign": {"agree": 5, "disagree": 0, "too_close_to_tell": 1}, "on_each_pair's_order": {"agree": 11, "disagree": 0, "too_close_to_tell": 4}, "mean_difference": 0.0433, "mean_absolute_difference_as_percent_of_the_mean_size": 13.0, "mean_absolute_difference_in_changes_between_members_as_percent_of_their_mean_size": 4.5}, "PBEsol against r²SCAN": {"on_each_member's_sign": {"agree": 5, "disagree": 0, "too_close_to_tell": 1}, "on_each_pair's_order": {"agree": 11, "disagree": 0, "too_close_to_tell": 4}, "mean_difference": -0.0167, "mean_absolute_difference_as_percent_of_the_mean_size": 5.0, "mean_absolute_difference_in_changes_between_members_as_percent_of_their_mean_size": 7.7}}}, {"quantity": "O 1s binding energy from the clean face's vacuum level, in eV", "methods_and_checks": ["Plane-wave PAW DFT in VASP 6.6.1, as the difference of total energies with and without a core hole, corrected on a surface for the hole's periodic images. Each functional takes the same structure, which r²SCAN+rVV10 in our DFT code relaxed, mostly from a learned potential's proposal. Each element's binding energies are tied to one measured line, so the functionals' agreement on their size shows little, and it's their changes between members that test them. The runs have a frozen core, and on our test molecules r²SCAN's 2p shifts of Al, Si, P and S were on average 6 to 7% larger than all-electron PySCF's, by up to 0.6 eV, and some metals' were off by as large a share or more. A small shift whose initial- and final-state parts nearly cancel can be off by a larger one. A member with unlike atoms of an element gives the sort that its note names. Unless the quantity names an element, that atom can be of another element from one member to the next, as the one that binds comes first. Outside metals each face has its own zero, its vacuum level, so a change of binding energy between faces includes that of their potentials, and spectra wouldn't show it as it stands. Members can differ in their site and coverage, and their own records have the known errors."], "members": [{"member": "Hf(OMe)4", "note": "1s of O in Hf(OMe)4, bonded to C and Hf, and to Si of the surface; its sort is unchecked against measurements", "r²SCAN": 537.8, "HSE06": 537.8, "PBEsol": 537.83}, {"member": "Hf(OEt)4", "note": "1s of O in Hf(OEt)4, bonded to C and Hf; its sort is unchecked against measurements", "r²SCAN": 535.71, "HSE06": 535.69, "PBEsol": 535.83}, {"member": "Hf(MeCp)2Me(OMe)", "note": "1s of O in Hf(MeCp)2Me(OMe) (which has no bond to the surface), bonded to C and Hf; its sort is unchecked against measurements", "r²SCAN": 535.5, "HSE06": 535.41, "PBEsol": 535.63}], "agreement": {"margin": 0.1, "all methods": {"on_each_member's_sign": {"agree": 3, "disagree": 0}, "on_each_pair's_order": {"agree": 3, "disagree": 0}}, "HSE06 against r²SCAN": {"on_each_member's_sign": {"agree": 3, "disagree": 0}, "on_each_pair's_order": {"agree": 3, "disagree": 0}, "mean_difference": -0.0367, "mean_absolute_difference_as_percent_of_the_mean_size": 0.0, "mean_absolute_difference_in_changes_between_members_as_percent_of_their_mean_size": 3.9}, "PBEsol against r²SCAN": {"on_each_member's_sign": {"agree": 3, "disagree": 0}, "on_each_pair's_order": {"agree": 3, "disagree": 0}, "mean_difference": 0.0933, "mean_absolute_difference_as_percent_of_the_mean_size": 0.0, "mean_absolute_difference_in_changes_between_members_as_percent_of_their_mean_size": 4.3}}}, {"quantity": "C 1s binding energy from the clean face's vacuum level, in eV", "methods_and_checks": ["Plane-wave PAW DFT in VASP 6.6.1, as the difference of total energies with and without a core hole, corrected on a surface for the hole's periodic images. Each functional takes the same structure, which r²SCAN+rVV10 in our DFT code relaxed, mostly from a learned potential's proposal. Each element's binding energies are tied to one measured line, so the functionals' agreement on their size shows little, and it's their changes between members that test them. The runs have a frozen core, and on our test molecules r²SCAN's 2p shifts of Al, Si, P and S were on average 6 to 7% larger than all-electron PySCF's, by up to 0.6 eV, and some metals' were off by as large a share or more. A small shift whose initial- and final-state parts nearly cancel can be off by a larger one. A member with unlike atoms of an element gives the sort that its note names. Unless the quantity names an element, that atom can be of another element from one member to the next, as the one that binds comes first. Outside metals each face has its own zero, its vacuum level, so a change of binding energy between faces includes that of their potentials, and spectra wouldn't show it as it stands. Members can differ in their site and coverage, and their own records have the known errors."], "members": [{"member": "Hf(OMe)4", "note": "1s of C in Hf(OMe)4, bonded to 3 H and O; the mean of 2 at 290.76 and 2 at 291.60 in r²SCAN; its sort is unchecked against measurements", "r²SCAN": 291.18, "HSE06": 291.2, "PBEsol": 291.04}, {"member": "Hf(OEt)4", "note": "1s of C in Hf(OEt)4, bonded to 2 H, O and C; its sort is unchecked against measurements", "r²SCAN": 290.92, "HSE06": 290.96, "PBEsol": 290.89}, {"member": "Hf(MeCp)2Me(OMe)", "note": "1s of C in Hf(MeCp)2Me(OMe) (which has no bond to the surface), bonded to 3 H and O; its sort is unchecked against measurements", "r²SCAN": 290.46, "HSE06": 290.45, "PBEsol": 290.38}, {"member": "HfCp(NMe2)3", "note": "1s of C in HfCp(NMe2)3 (which has no bond to the surface), bonded to 3 H and N; its sort is unchecked against measurements", "r²SCAN": 289.89, "HSE06": 289.91, "PBEsol": 289.83}, {"member": "Hf(NEtMe)4", "note": "1s of C in Hf(NEtMe)4 (which has no bond to the surface), bonded to 2 H, N and C; its sort is unchecked against measurements", "r²SCAN": 290.08, "HSE06": 290.12, "PBEsol": 290.05}], "agreement": {"margin": 0.1, "all methods": {"on_each_member's_sign": {"agree": 5, "disagree": 0}, "on_each_pair's_order": {"agree": 10, "disagree": 0}}, "HSE06 against r²SCAN": {"on_each_member's_sign": {"agree": 5, "disagree": 0}, "on_each_pair's_order": {"agree": 10, "disagree": 0}, "mean_difference": 0.022, "mean_absolute_difference_as_percent_of_the_mean_size": 0.0, "mean_absolute_difference_in_changes_between_members_as_percent_of_their_mean_size": 3.5}, "PBEsol against r²SCAN": {"on_each_member's_sign": {"agree": 5, "disagree": 0}, "on_each_pair's_order": {"agree": 10, "disagree": 0}, "mean_difference": -0.068, "mean_absolute_difference_as_percent_of_the_mean_size": 0.0, "mean_absolute_difference_in_changes_between_members_as_percent_of_their_mean_size": 7.9}}}, {"quantity": "N 1s binding energy from the clean face's vacuum level, in eV", "methods_and_checks": ["Plane-wave PAW DFT in VASP 6.6.1, as the difference of total energies with and without a core hole, corrected on a surface for the hole's periodic images. Each functional takes the same structure, which r²SCAN+rVV10 in our DFT code relaxed, mostly from a learned potential's proposal. Each element's binding energies are tied to one measured line, so the functionals' agreement on their size shows little, and it's their changes between members that test them. The runs have a frozen core, and on our test molecules r²SCAN's 2p shifts of Al, Si, P and S were on average 6 to 7% larger than all-electron PySCF's, by up to 0.6 eV, and some metals' were off by as large a share or more. A small shift whose initial- and final-state parts nearly cancel can be off by a larger one. A member with unlike atoms of an element gives the sort that its note names. Unless the quantity names an element, that atom can be of another element from one member to the next, as the one that binds comes first. Outside metals each face has its own zero, its vacuum level, so a change of binding energy between faces includes that of their potentials, and spectra wouldn't show it as it stands. Members can differ in their site and coverage, and their own records have the known errors."], "members": [{"member": "HfCp(NMe2)3", "note": "1s of N in HfCp(NMe2)3 (which has no bond to the surface), bonded to 2 C and Hf; its sort is unchecked against measurements", "r²SCAN": 402.11, "HSE06": 402.14, "PBEsol": 402.26}, {"member": "Hf(NEtMe)4", "note": "1s of N in Hf(NEtMe)4 (which has no bond to the surface), bonded to 2 C and Hf; its sort is unchecked against measurements", "r²SCAN": 402.09, "HSE06": 402.13, "PBEsol": 402.23}], "agreement": {"margin": 0.1, "all methods": {"on_each_member's_sign": {"agree": 2, "disagree": 0}, "on_each_pair's_order": {"agree": 0, "disagree": 0, "too_close_to_tell": 1}}, "HSE06 against r²SCAN": {"on_each_member's_sign": {"agree": 2, "disagree": 0}, "on_each_pair's_order": {"agree": 0, "disagree": 0, "too_close_to_tell": 1}, "mean_difference": 0.035, "mean_absolute_difference_as_percent_of_the_mean_size": 0.0, "mean_absolute_difference_in_changes_between_members_as_percent_of_their_mean_size": null}, "PBEsol against r²SCAN": {"on_each_member's_sign": {"agree": 2, "disagree": 0}, "on_each_pair's_order": {"agree": 0, "disagree": 0, "too_close_to_tell": 1}, "mean_difference": 0.145, "mean_absolute_difference_as_percent_of_the_mean_size": 0.0, "mean_absolute_difference_in_changes_between_members_as_percent_of_their_mean_size": null}}}]}